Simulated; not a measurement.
{"material": "amorphous SrTiO₃", "defect": "interstitial Cl", "method": "These results are calculated by density functional theory, in the hybrid HSE06 unless a key names another functional. The film is modelled by 6 periodic cells, with no surface, which were chosen from 8 for a low energy and a wide gap. First the learned potential PET-MAD-S 1.6 quenched them from the melt at about 60 K/ps, with springs to keep hot anions from pairing. r²SCAN then aged each by keeping whichever of over 100 local disturbances lowered it, and r²SCAN+rVV10 relaxed it to zero stress. Plain r²SCAN then relaxed its atoms once more. Each site is a random hollow of a cell. The film only relaxes about the defect, and isn't melted or annealed with it, so an impurity that was there during growth may be bonded otherwise. The search can move the defect by a bond or more, and to another place at each charge. Our plane-wave PAW DFT code relaxed each charge at fixed volume and spin, first in r²SCAN (500 eV) from distorted starts and from the neighbouring charges' structures, and then in HSE06 (450 eV) from the best of those, at Γ. Spin–orbit coupling and zero-point motion are left out. Charged cells have Kumagai and Oba's correction, and vertical levels that of Gake et al., both in our own code, with the film's dielectric constants from perturbation theory in r²SCAN, at Γ in one to three of its cells.", "known_error": "In our tests, mostly on vacancies, H and main-group guests in oxides and nitrides, a site's thermodynamic level in HSE06 moved by 0.05 eV in VASP at the same structures (root mean square), by 0.2 in a cell four times as large, and by 0.2 with 60% more starts, which moved a mean of six sites by 0.1. Most hardly moved, and a few by 1 eV or more. Those starts moved HSE06's vertical levels by 0.4 eV, and formation energies in both HSE06 and r²SCAN by 0.2, apart from two sites in Si₃N₄. Where we compared them, HSE06's gaps of such cells lay from about 1.5 eV under measured ones (SiO₂ and AlN) to about 1 over (Nb₂O₅), so whether a level near an edge is in a real film's gap isn't settled.", "check_against_measurements": "In HSE06, eleven vertical levels in amorphous oxides were 0.9 eV from measured absorption, photoemission and detrapping energies (root mean square), which misses our bar of 0.6, though an absorption also has the attraction that these leave out. The error in a change was 1.2 eV, against 2.1 for predicting none. HSE06's thermodynamic levels in two silicate glasses failed against redox potentials in melts: under 80% of pairs were in order, and changes were worse than predicting none. A melt compensates each charge and these cells don't, and the errors follow the defect's charge, by about 1 eV for each unit.", "definitions": "A level is the Fermi level at which two relaxed charges are equal in energy, whatever barrier lies between them. A vertical level keeps the atoms of its first charge, and has no attraction between electron and hole. Each method's edges are its own highest filled and lowest empty levels of the same cell with nothing added. They can be tail states, and they and the film's own traps can lie on the miscoordinated atoms that a fast quench leaves. U is the level at which a charge gains an electron less that at which it loses one. It is given only at sites where every carrier is on or beside the defect, so its mean needn't be the difference of the mean levels. A carrier counts as spread if under about half of it lies in a sphere of 15 atoms' volume. So small a cell can't hold a shallow, hydrogen-like state. A state with no unpaired electron is spin-restricted. Each method has its own state of each charge, which is the lowest that it found, except that one with a spread carrier has to be 0.7 eV lower to count, and one with a carrier trapped elsewhere 0.5 eV. Charges that weren't tried can be lower, as the film itself can trap further carriers. A bond is any contact within 0.45 Å of the covalent radii's sum that no third atom bridges at over 80°. Formation energies have the Fermi level at the method's own valence edge, and exchange atoms with Cl₂ molecules. They leave out what the glass itself gained, where undoing the defect shows a gain. An atom's spin or share is that in its Voronoi cell.", "charges_tried": ["+1", "0", "−1"], "site": "2 of 6", "place_angstrom": [1.75, 8.41, 7.52], "the_host_cells_atoms_by_number_of_bonds_in_r2scan": {"O": {"3": 7, "4": 38, "5": 17, "6": 1}, "Sr": {"6": 3, "7": 11, "8": 7}, "Ti": {"5": 13, "6": 8}}, "structure_before_relaxing_made_from_the_r2scan_host": {"lattice_angstrom": [[11.534, 0.091, -0.098], [0.096, 11.229, 0.126], [-0.103, 0.135, 11.488]], "positions_angstrom": {"O1": [8.38, 7.95, 10.13], "O2": [4.61, 2.37, 6.83], "O3": [7.2, 2.28, 3.67], "O4": [6.76, 10.89, 2.74], "O5": [7.69, 5.24, 9.97], "O6": [11.36, -0.36, 6.58], "O7": [10.7, 9.31, 10.95], "O8": [5.67, 4.85, 3.62], "O9": [4.94, 5.02, 6.46], "O10": [11.54, 4.86, 2.62], "O11": [4.14, 9.87, 1.78], "O12": [8.51, 5.2, 7.33], "O13": [3.15, 4.48, 2.19], "O14": [4.56, 5.57, 9.33], "O15": [10.23, 6.51, 8.68], "O16": [1.41, 1.75, 7.36], "O17": [5.02, 7.64, 6.05], "O18": [3.76, 7.0, 0.78], "O19": [5.46, 4.65, 0.82], "O20": [0.33, 8.1, 3.6], "O21": [6.53, 7.17, 8.21], "O22": [9.81, 6.85, 0.97], "O23": [11.4, 7.83, 6.53], "O24": [1.62, 9.09, 1.48], "O25": [8.96, 10.91, 8.82], "O26": [3.19, 9.41, 5.49], "O27": [11.47, 4.99, 6.57], "O28": [7.62, 8.98, 4.73], "O29": [4.01, 6.8, 3.72], "O30": [1.6, 4.91, 4.54], "O31": [1.08, 2.58, 1.64], "O32": [8.16, 2.4, 9.45], "O33": [10.43, 3.26, 4.6], "O34": [7.47, 1.26, 6.22], "O35": [4.3, 1.91, 1.58], "O36": [8.81, 4.68, 2.22], "O37": [8.95, 0.12, 3.73], "O38": [-1.6, 1.86, 7.68], "O39": [2.69, 11.01, 11.24], "O40": [9.75, 9.31, 2.16], "O41": [7.08, 6.46, 5.16], "O42": [8.62, 1.1, 1.15], "O43": [3.93, 11.09, 7.53], "O44": [9.85, 6.05, 4.87], "O45": [2.6, 3.55, 10.88], "O46": [1.91, 8.58, 10.61], "O47": [6.22, 7.1, 2.01], "O48": [0.29, 2.51, 9.98], "O49": [0.62, 5.16, 0.01], "O50": [7.99, 9.84, 0.37], "O51": [10.23, 3.5, 0.21], "O52": [2.38, 2.31, 4.07], "O53": [5.19, 2.52, 10.67], "O54": [3.86, 8.23, 8.31], "O55": [6.14, 9.72, 6.91], "O56": [5.38, 0.42, 4.87], "O57": [0.51, 10.89, 3.69], "O58": [8.76, 8.02, 7.04], "O59": [0.46, 11.06, 9.52], "O60": [2.68, 6.05, 7.46], "O61": [5.0, 9.24, 10.86], "O62": [0.21, 11.08, 0.99], "O63": [6.3, 0.81, 8.45], "Sr64": [5.18, 9.21, 3.76], "Sr65": [6.05, 3.64, 8.62], "Sr66": [1.92, 0.25, 5.49], "Sr67": [8.41, 7.09, 3.1], "Sr68": [1.54, 6.69, 1.9], "Sr69": [2.83, 1.34, 9.32], "Sr70": [2.33, 0.44, 1.95], "Sr71": [2.2, 6.3, 9.93], "Sr72": [10.47, 1.81, 2.69], "Sr73": [7.65, 3.33, 0.41], "Sr74": [10.14, 9.52, 5.13], "Sr75": [10.64, 9.05, 8.55], "Sr76": [5.95, 6.85, 10.92], "Sr77": [9.91, 0.92, 10.69], "Sr78": [8.11, 4.1, 5.07], "Sr79": [2.45, 3.83, 6.55], "Sr80": [1.92, 7.34, 5.42], "Sr81": [4.8, 2.63, 3.85], "Sr82": [10.02, 4.0, 8.96], "Sr83": [5.58, 0.08, 0.41], "Sr84": [6.84, 9.65, 9.26], "Ti85": [10.31, 6.44, 6.81], "Ti86": [1.03, 10.15, 11.15], "Ti87": [4.27, 9.33, 6.96], "Ti88": [4.43, 6.47, 7.77], "Ti89": [-0.35, 4.73, 4.76], "Ti90": [0.15, 9.56, 2.52], "Ti91": [4.87, 5.97, 2.19], "Ti92": [7.12, 8.12, 6.22], "Ti93": [3.61, 8.89, 0.33], "Ti94": [4.18, 3.4, 11.87], "Ti95": [9.34, 8.48, 0.13], "Ti96": [5.41, 0.78, 6.79], "Ti97": [8.18, 6.44, 8.71], "Ti98": [11.46, 0.96, 7.76], "Ti99": [0.76, 3.48, 11.42], "Ti100": [7.25, 0.69, 4.36], "Ti101": [10.25, 5.04, 1.25], "Ti102": [8.2, 1.19, 8.06], "Ti103": [8.43, 10.74, 2.06], "Ti104": [5.31, 6.03, 5.0], "Ti105": [1.8, 3.7, 3.04], "Cl106": [1.75, 8.41, 7.52]}}, "gap_in_hse06_ev": 5.0, "gap_in_r2scan_ev": 3.65, "levels": [{"charges": "+1/0", "above_valence_edge_in_hse06_ev": 2.0, "below_conduction_edge_in_hse06_ev": 3.0, "above_valence_edge_in_r2scan_ev": 0.98}, {"charges": "0/−1", "above_valence_edge_in_hse06_ev": 1.3, "below_conduction_edge_in_hse06_ev": 3.7, "above_valence_edge_in_r2scan_ev": 0.57}, {"charges": "+1/−1", "above_valence_edge_in_hse06_ev": 1.65, "below_conduction_edge_in_hse06_ev": 3.35, "above_valence_edge_in_r2scan_ev": 0.78}], "vertical_levels": [{"from_charge": "0", "to_charge": "+1", "above_valence_edge_in_hse06_ev": -0.09, "below_conduction_edge_in_hse06_ev": 5.1, "notes_on_hse06": ["Here it lies within the valence band."]}, {"from_charge": "0", "to_charge": "−1", "above_valence_edge_in_hse06_ev": 2.95, "below_conduction_edge_in_hse06_ev": 2.05}, {"from_charge": "−1", "to_charge": "0", "above_valence_edge_in_hse06_ev": 0.08, "below_conduction_edge_in_hse06_ev": 4.92}], "u_by_charge_in_hse06_ev": {"0": -0.7}, "gained_by_the_glass_itself_in_hse06_ev": 0.03, "states_in_hse06": [{"charge": "+1", "unpaired_electrons": 0, "carriers": "on or beside the defect", "lowest_of_the_charges_tried_at_fermi_levels": "below 1.65 eV", "formation_energy_in_hse06_ev": -0.93, "formation_energy_in_r2scan_ev": -0.34, "correction_included_in_hse06_ev": 0.23, "bonds_of_the_added_Cl": "O at 1.66, Sr at 2.78 Å", "new_bonds_between_anions": ["O46–Cl106 at 1.66 Å"], "other_minima": [{"uncorrected_energy_over_this_in_hse06_ev": 0.1, "unpaired_electrons": 0}, {"uncorrected_energy_over_this_in_hse06_ev": 0.93, "unpaired_electrons": 2}], "unpaired_electrons_tried_in_either_method": [0, 2], "starts": {"HSE06": 3, "r²SCAN": 27}, "largest_force_ev_per_angstrom": 0.033, "relaxed_positions_of_atoms_that_moved_over_0.15_angstrom": {"O2": [4.53, 2.39, 6.99], "O12": [8.27, 4.97, 7.45], "O15": [10.12, 6.47, 8.59], "O20": [0.55, 8.13, 3.59], "O24": [1.55, 8.99, 1.23], "O25": [8.79, 10.93, 8.95], "O28": [7.63, 8.87, 4.63], "O40": [9.91, 9.4, 2.37], "O46": [1.84, 8.49, 10.37], "O50": [7.97, 9.58, 0.68], "O54": [4.21, 8.26, 8.35], "O58": [8.83, 7.96, 6.86], "Sr71": [2.38, 6.03, 10.02], "Sr75": [10.31, 9.1, 8.55], "Sr82": [10.1, 3.98, 8.81], "Sr83": [5.71, 0.12, 0.49], "Sr84": [6.69, 9.62, 9.18], "Ti86": [0.87, 10.24, 11.16], "Ti103": [8.46, 10.69, 2.2], "Cl106": [1.49, 8.45, 8.74]}}, {"charge": "0", "unpaired_electrons": 1, "carriers": "on or beside the defect", "formation_energy_in_hse06_ev": 1.07, "formation_energy_in_r2scan_ev": 0.64, "bonds_of_the_added_Cl": "Ti at 2.69, Sr at 2.90, Sr at 2.93, Sr at 3.27, Sr at 3.37 Å", "atoms_with_most_spin": [{"atom": "O46", "spin": 0.75, "from_the_added_atom_angstrom": 2.6, "bonds": "Ti at 2.06, Ti at 2.16, Sr at 2.47 Å"}, {"atom": "Cl106", "spin": 0.15}, {"atom": "O24", "spin": 0.1, "from_the_added_atom_angstrom": 4.7, "bonds": "Ti at 1.89, Ti at 2.07, Ti at 2.22, Sr at 2.43, Sr at 2.98 Å"}], "other_minima": [{"uncorrected_energy_over_this_in_hse06_ev": 0.05, "unpaired_electrons": 1}], "unpaired_electrons_tried_in_either_method": [1], "starts": {"HSE06": 2, "r²SCAN": 21}, "largest_force_ev_per_angstrom": 0.037, "relaxed_positions_of_atoms_that_moved_over_0.15_angstrom": {"O6": [11.18, -0.21, 6.52], "O14": [4.55, 5.39, 9.27], "O18": [3.84, 7.15, 0.93], "O20": [0.46, 8.04, 3.5], "O21": [6.57, 7.01, 8.14], "O23": [11.28, 7.85, 6.39], "O24": [1.58, 9.0, 1.28], "O45": [2.62, 3.22, 10.94], "O49": [0.73, 5.14, -0.14], "O53": [5.29, 2.52, 10.78], "O54": [4.32, 8.13, 8.51], "O59": [0.29, 11.18, 9.56], "O61": [5.01, 9.37, 10.98], "Sr68": [1.61, 6.61, 1.73], "Sr71": [1.32, 6.49, 9.31], "Sr75": [10.45, 9.17, 8.43], "Sr76": [5.73, 6.84, 10.82], "Cl106": [1.79, 9.13, 8.13]}}, {"charge": "−1", "unpaired_electrons": 0, "lowest_of_the_charges_tried_at_fermi_levels": "above 1.65 eV", "formation_energy_in_hse06_ev": 2.37, "formation_energy_in_r2scan_ev": 1.22, "correction_included_in_hse06_ev": -0.06, "bonds_of_the_added_Cl": "Ti at 2.58, Sr at 2.94, Sr at 2.97, Sr at 3.06, Sr at 3.07 Å", "unpaired_electrons_tried_in_either_method": [0, 2], "starts": {"HSE06": 1, "r²SCAN": 12}, "largest_force_ev_per_angstrom": 0.024, "relaxed_positions_of_atoms_that_moved_over_0.15_angstrom": {"O6": [11.09, -0.19, 6.53], "O7": [10.73, 9.16, 10.88], "O14": [4.52, 5.4, 9.27], "O18": [3.85, 7.13, 0.96], "O23": [11.25, 7.82, 6.37], "O26": [3.36, 9.43, 5.39], "O45": [2.66, 3.18, 10.91], "O46": [1.89, 8.48, 10.8], "O49": [0.8, 5.13, -0.27], "O53": [5.34, 2.53, 10.79], "O54": [4.23, 8.14, 8.47], "O60": [2.71, 6.13, 7.33], "Sr68": [1.52, 6.71, 1.54], "Sr69": [2.78, 1.17, 9.26], "Sr71": [1.43, 6.68, 9.31], "Sr75": [10.47, 9.16, 8.44], "Sr76": [5.75, 6.83, 10.84], "Cl106": [1.77, 9.2, 7.78]}}]}